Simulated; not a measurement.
{"film": "amorphous In–Ga–Zn oxide (In:Ga:Zn = 4:1:1)", "defect": "an oxygen vacancy", "method": "Plane-wave PAW DFT in VASP 6.6.1, with the potentials In_d, Ga_d_GW, Zn, O and H, at 450 eV, in a periodic amorphous cell of about 72 metal atoms, made self-consistent at the one k-point (¼, ¼, ¼). Each run begins with a rough one in PBEsol, which in a charged cell gives a BRMIX warning, as it starts from neutral atoms. Every run is a single point at a structure that r²SCAN relaxed in our DFT code, in a cell that a learned potential had quenched. A defect's structure is a minimum from a search about one site. It needn't be the lowest there, nor its charge the stable one. The cell has one defect for about 100 O, and a uniform background cancels any charge. Its O are matched to the perfect film's by the least movement, which also names any vacant site, and a distance from the defect is from the nearest of that site and its H. r²SCAN and LAK are meta-GGAs, and HSE06 is a screened hybrid. A quadrupole coupling, as NMR sees it, is C_Q = eQV_zz/h, where V_zz is the largest principal value in size of the electric field gradient at the nucleus, with the atoms at rest and no spin. η is that tensor's asymmetry, from 0 to 1, and near 1 the sign of C_Q means little. Q is 2.85783 for ²H, −25.58 for ¹⁷O, 772 for ¹¹⁵In, 107 for ⁷¹Ga and 122 for ⁶⁷Zn, in mb (Pyykkö, Mol. Phys. 116, 1328, 2018), the last good to 8%. The cores are frozen, so their polarisation is left out. The atoms described are any H, any hydroxyl's O, the nearest metal to any H on metal and, where electrons are trapped, the nearby metal or pair of metals whose spheres gain most s electrons in r²SCAN. Beside an H, those must also match the metals that hold the electrons in our DFT code. If that leaves no O or no metal, the most changed one is added, which is that within 4 Å whose 1s level the defect moves most, up or down. In, Ga and Zn count as bonded to O within 2.65, 2.35 and 2.5 Å, and to H within 2.45, 2.2 and 2.25, and H to O within 1.3.", "film's_making": "The film is modelled by 7 cubic, periodic and stoichiometric cells of 174 atoms, with no surface and no hydrogen of their own. A learned potential cooled each from a melt, at 10 K/ps from 1,900 to 700 K, at no pressure. 1 more of this film's cells was dropped for beginning to crystallise. r²SCAN relaxed the cells to zero pressure, though a cube keeps a shear stress of about 1 GPa, and aged them: it put a vacancy (neutral, and +2) or a proton at each O, or a hydride beside each metal atom, relaxed, undid that and relaxed again, and kept any form that was over 0.04 eV lower with no O–O or metal–metal bond. A wider search can still find lower ones. A sputtered or ALD film isn't made so, and its structure may differ.", "known_errors": "Against PySCF's r²SCAN with all electrons in 11 small molecules, the gradients at In, Ga and Zn were on average 10 to 12% too small with the usual potentials, and 2 to 4% with semicore ones, which free the next s and p shells. With either they were about 4% too small at O, and 3% too large at H. In four cells of amorphous InGaZnO₄, semicore potentials raised In's by 10%, Ga's by 9% and Zn's by 4%. No value here is corrected for that. In five defects' cells with the usual potentials, a cutoff of 600 eV or four k-points moved an element's in r²SCAN by under 1% on average. No larger cell was tried, and no second code has repeated a film.", "lab_check": "Against seven measured couplings of Zn, Ga and O in crystalline oxides and hydroxides, r²SCAN's median miss was 20%, which misses our bar of 15%, LAK's 20% and HSE06's 18%. r²SCAN's were 20 to 26% too small at three Ga, 43% at the one Zn, and up to 17% too large at three O. With semicore potentials, which we tried afterwards, its median miss was 18%. We found none at In or H, or in a film.", "series": "Quadrupole couplings: oxygen vacancies in amorphous In–Ga–Zn oxide (In:Ga:Zn = 4:1:1)", "cell": {"name": "cell 6, site 170", "atoms_with_no_defect": "In48 Ga12 Zn12 O102", "side_Å": 13.17, "film's_density_g/cm³": 6.37}, "charge": "+2", "metals_about_the_vacant_site_in_the_perfect_film": "In3", "atoms_within_4_Å_of_the_defect_or_described_below,_by_their_numbers_in_this_cell,_xyz_in_Å": "the vacant site: 0.00 0.00 0.00; In 2: 1.19 -1.74 0.81; O 147: -1.62 1.57 0.68; In 45: -2.13 0.64 -1.22; O 127: -0.83 -0.53 -2.40; O 110: 2.02 0.03 1.67; In 40: 0.30 2.04 1.83; O 119: -0.79 -2.04 1.69; In 25: -2.06 -0.41 2.15; O 155: 2.15 -2.01 -1.00; O 89: -3.01 -0.74 0.20; O 111: -0.80 2.26 -1.99; In 28: 0.64 0.74 -2.98; O 92: -0.46 0.60 3.10; O 122: 2.42 0.93 -1.99; O 134: 0.91 3.18 0.29; Zn 71: 2.30 2.35 -0.81; O 164: 0.08 -3.70 -0.18; Ga 53: -0.55 3.63 -0.78; Zn 61: 1.57 0.12 3.63", "nuclei": [{"nucleus": "¹⁷O of atom 127", "is": "the most changed O within 4 Å", "neighbours_(and_how_many_O_each_metal_has)": "In at 2.03 Å (5 O), In at 2.11 Å (5 O), In at 2.19 Å (4 O)", "from_the_defect_Å": 2.59, "in_the_perfect_film": "In at 2.00 Å (5 O), In at 2.12 Å (5 O), In at 2.15 Å (6 O)", "moved_from_there_Å": 0.34, "in_the_perfect_film_in_r²SCAN": {"C_Q_MHz": 5.65, "η": 0.3}, "C_Q_MHz": {"r²SCAN": 4.82, "LAK": 4.4, "HSE06": 5.13}, "η": {"r²SCAN": 0.47, "LAK": 0.51, "HSE06": 0.46}}, {"nucleus": "¹¹⁵In of atom 2", "is": "the most changed metal within 4 Å", "neighbours": "O at 2.06, 2.10, 2.14, 2.19 and 2.45 Å; nearest metal In at 3.09 Å", "from_the_defect_Å": 2.26, "in_the_perfect_film": "O at 2.07, 2.12, 2.17, 2.32, 2.34 and 2.41 Å; nearest metal In at 3.15 Å", "moved_from_there_Å": 0.23, "in_the_perfect_film_in_r²SCAN": {"C_Q_MHz": -256, "η": 0.92}, "C_Q_MHz": {"r²SCAN": 168, "LAK": 164, "HSE06": 179}, "η": {"r²SCAN": 0.71, "LAK": 0.72, "HSE06": 0.69}}], "other_atoms_within_4_Å": {"columns": "the atom (and its neighbours), its distance from the defect in Å, C_Q in MHz in the perfect film in r²SCAN, the same here in r²SCAN, LAK and HSE06, and η here in r²SCAN", "rows": ["O 147 (In3Ga, was In2Ga2) 2.36 -3.58 3.34 3.29 3.37 0.74", "In 45 (5 O, was 6 O) 2.54 145 128 125 135 0.57", "O 110 (In3Zn) 2.62 2.51 -3.55 -3.39 -3.70 0.71", "In 40 (6 O) 2.75 -210 -443 -439 -469 0.76", "O 119 (In4) 2.76 2.25 3.06 2.92 3.17 0.56", "In 25 (6 O, was 5 O) 3.00 332 304 301 318 0.38", "O 155 (In2Ga) 3.11 4.44 4.90 4.53 5.13 0.81", "O 89 (In2Ga) 3.11 5.91 5.74 5.30 6.01 0.16", "O 111 (In3Ga) 3.12 -2.33 -2.15 -2.03 -2.25 0.85", "In 28 (5 O) 3.14 -355 295 291 311 0.81", "O 92 (In3Zn, was In3) 3.19 4.06 3.06 2.90 3.17 0.27", "O 122 (In2Zn) 3.27 4.56 4.29 3.96 4.46 0.47", "O 134 (InGaZn, was InGaZn2) 3.32 1.54 3.40 3.16 3.54 0.70", "Zn 71 (4 O) 3.39 -26.0 -25.6 -25.8 -26.8 0.77", "O 164 (In4) 3.70 -2.44 -2.37 -2.09 -2.59 0.82", "Ga 53 (4 O, was 5 O) 3.76 -17.7 15.1 15.1 15.5 0.70", "Zn 61 (5 O, was 4 O) 3.96 20.1 17.4 17.8 17.5 0.60"]}, "run_times": ["r²SCAN ground state, with core levels and field gradients, in VASP, 2 runs (173 to 174 atoms): 767 to 996 s each on 16 vCPUs (AMD EPYC).", "LAK ground state, with core levels and field gradients, in VASP (173 atoms): 634 s on 16 vCPUs (AMD EPYC).", "HSE06 ground state, with core levels and field gradients, in VASP (173 atoms): 3,240 s on 16 vCPUs (AMD EPYC)."]}